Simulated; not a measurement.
{"title": "The residual resistivity of Ni2Si (δ phase) with Ni on sites of Si, 12.0 for each 100 of all its sites, which is 36% of its Si sites", "composition, at.%": {"Si": 21.4, "Ni": 78.6}, "the perfect crystal": "Ni2Si (δ phase), Pnma (62)", "series": ["The residual resistivity of Ni2Si (δ phase) with Ni on sites of Si", "The residual resistivity of Ni2Si (δ phase) with defects, about 12 for each 100 of all the crystal's sites", "The residual resistivity of silicides with the other element on sites of Si, about 12 for each 100 of all the crystal's sites"], "method": "The Kubo–Greenwood formula, summed by our own script on the levels and velocities of plane-wave PAW DFT in VASP 6.6.1, in PBEsol, r²SCAN and LDA, all on structures that PBEsol relaxed at 400 eV on 2×2×2 k-points. Each method has one self-consistent run on each cell, on 8 other inequivalent k-points, at 400 eV, with a Gaussian smearing of 0.1 eV and the PBE PAW datasets Si and Ni. The moments are collinear and began parallel, but were free to turn over, and no other magnetic order was tried. Each spin's resistivity is fitted alone, and the two are combined in parallel, as if no spin flipped. PBEsol comes first, since r²SCAN tends to overestimate metals' moments. Since weak moments are easily lost, each run's charge first settled without spin, and moments of 0.4 μB on each Ni then had 20 steps of plain mixing, before Pulay's. The atoms' relaxation lacked that care, and may have had smaller moments or none. The perfect crystal was run without spin. A periodic cell conducts perfectly by itself, so each one's conductivity, as a mean over directions, was summed with an added scattering rate η of 0.1 to 0.5 eV (a Lorentzian's half width), and fitted to 1/(ρ + aη) + cη. The result is the cells' mean ρ, and the extrapolation is our own. The atoms are at rest, so it leaves out phonons, as well as grain boundaries, surfaces, spin–orbit coupling and localisation beyond the cell.", "structures found by": "Three supercells of different shapes each had 64 Si and 128 Ni sites. In each, 23 random Si atoms were replaced by Ni. Each cell was shaken and relaxed on the learned potential PET-MAD, and PBEsol then relaxed its atoms and its cell. The disorder is frozen in, and wasn't annealed. We didn't calculate whether the crystal would hold so much, or would hold it in this form, so a real film may instead have other defects, clusters or a second phase.", "our tests": "We compared about 680 of our results with about 3 defects for each 100 sites, in PBEsol, with the dilute limit by another method and program, which they needn't match exactly. In hosts with ample carriers, about 530 defects with no spin gave a median of 0.99 times that limit, with four fifths between 0.78 and 1.22 times, and all between 0.3 and 2.5. Another 70 weak scatterers, whose limit is under 5 µΩ·cm, gave 0.8 to 2.3 times, and 34 that were run with spin 0.2 to 1.9. In semimetals and other hosts with few carriers, 46 gave 0.1 to 3.3 times. That leaves out the cases that we call unresolved and ten whose guests lay in another place, and no larger amount was compared. The functionals share these errors, so their spread is no bound on them.", "lab check": "This method narrowly passed its lab check on crystals. r²SCAN (or PBEsol, for three with moments) was off by a factor of 1.32 on average, where our limit for passing is 1.35, against the measured residual resistivities of 21 crystals with 2 to 26% of vacancies or solutes. It gave 0.6 to 1.3 times the measured value, but 3.5 times for one nitride whose perfect crystal is unstable. It put in the right order all ten pairs that differ only in amount, and whose measured values differ by over 20%. None had interstitials or exchanged atoms, and none was of NiAl, TiN, Ru, Mo, Rh or Ir.", "doubts": ["Its moments began parallel, and its electrons' spins never flip. Unaligned moments or spin–orbit coupling could raise the value. r²SCAN tends to overestimate metals' moments.", "Some of these results are doubtful; see the notes after them."], "results": {"PBEsol": {"the residual resistivity, in µΩ·cm": 61.1, "the same from each cell alone, µΩ·cm": [62.2, 63.7, 57.4], "the same from η of 0.2 to 0.6 eV, µΩ·cm": 64.8, "the same for each spin alone, along the starting moments and against them, as a mean over the cells with spin, µΩ·cm": [120, 120], "the same for the perfect crystal, which should give zero, µΩ·cm": 4.8, "states at the Fermi level, per eV and atom": 0.84, "the perfect crystal's states there": 0.49, "mean and largest size of an atom's moment, μB": [0.01, 0.13]}, "r²SCAN": {"the residual resistivity, in µΩ·cm": 63.5, "the same from each cell alone, µΩ·cm": [63.6, 65.6, 61.4], "the same from η of 0.2 to 0.6 eV, µΩ·cm": 66.2, "the same for each spin alone, along the starting moments and against them, as a mean over the cells with spin, µΩ·cm": [99, 180], "the same for the perfect crystal, which should give zero, µΩ·cm": 4.4, "states at the Fermi level, per eV and atom": 0.81, "the perfect crystal's states there": 0.46, "mean and largest size of an atom's moment, μB": [0.15, 0.66], "each cell's net moment and the sum of its atoms' moments' sizes, μB": [[27.2, 27.3], [29.6, 29.7], [28.8, 28.8]]}, "LDA": {"the residual resistivity, in µΩ·cm": 60.2, "the same from each cell alone, µΩ·cm": [61.3, 62.8, 56.6], "the same from η of 0.2 to 0.6 eV, µΩ·cm": 63.9, "the same for each spin alone, along the starting moments and against them, as a mean over the cells with spin, µΩ·cm": [120, 120], "the same for the perfect crystal, which should give zero, µΩ·cm": 4.8, "states at the Fermi level, per eV and atom": 0.83, "the perfect crystal's states there": 0.49, "mean and largest size of an atom's moment, μB": [0.0, 0.02], "each cell's net moment and the sum of its atoms' moments' sizes, μB": [[0.0, 0.0], [0.0, 0.0]]}}, "the methods' range, as % of their mean": 5, "the resistivity over the number of defects for each 100 of all the sites, µΩ·cm": {"PBEsol": 5.1, "r²SCAN": 5.3, "LDA": 5.0}, "the relaxed cells, in PBEsol": {"density, g/cm³": 8.31, "the perfect crystal's density, g/cm³": 7.61, "swelling over the perfect crystal with as many sites, % by volume (unsure by 0.5 points or more)": -1.5, "the largest principal strain of any cell against the perfect crystal, at equal volumes, % (unsure by up to 2 points)": 3.8, "rms move of the atoms from their sites, Å": 0.3, "shortest and typical distance from an atom of the first element to the nearest of the second, Å": {"Si–Si": [2.72, 2.83], "Si–Ni": [2.26, 2.32], "Ni–Ni": [2.34, 2.4]}}, "the first cell": {"vectors, Å": [[-9.765, -3.556, -7.279], [-9.696, 3.553, 7.183], [-0.032, 10.659, -7.229]], "atoms, Å": [["Si", -4.18, 9.65, -7.92], ["Si", -10.63, 4.44, 0.69], ["Si", -12.91, 4.29, 2.85], ["Si", -1.62, 2.65, -2.87], ["Si", -10.54, 7.98, -6.55], ["Si", -12.99, 8.04, -4.39], ["Si", -11.46, 9.9, -3.03], ["Si", -15.45, 4.37, 0.65], ["Si", -8.96, 2.55, -0.69], ["Si", -8.13, 0.76, -4.31], ["Si", -6.42, 2.69, -2.93], ["Si", -5.57, 0.92, 0.61], ["Si", -8.04, 11.43, -4.3], ["Si", -6.48, 2.64, 4.3], ["Si", -5.65, 4.58, -6.6], ["Si", -8.97, 6.37, -0.65], ["Si", -6.54, 6.19, -3.0], ["Si", -5.65, 4.4, 0.61], ["Si", -9.02, -0.84, -7.93], ["Si", -8.06, 4.54, 2.89], ["Si", -8.06, 8.07, -4.3], ["Si", -9.09, 2.69, -7.85], ["Si", -17.81, 4.39, -4.36], ["Si", -16.18, 6.23, -2.93], ["Si", -15.28, 8.03, -6.75], ["Si", -9.04, 6.11, -7.89], ["Si", -17.77, 8.11, -4.31], ["Si", -10.51, -2.76, -6.6], ["Si", -11.48, -1.02, -3.01], ["Si", -4.12, 6.35, -0.67], ["Si", -3.17, 4.57, -4.29], ["Si", -13.87, 2.49, -0.75], ["Si", -13.0, 0.88, -4.45], ["Si", -11.32, 2.63, -2.97], ["Si", -10.37, 11.54, 0.53], ["Si", -3.19, 7.93, -4.28], ["Si", -11.51, 6.29, -10.22], ["Si", -13.75, 6.29, -0.83], ["Si", -13.03, 4.43, -4.44], ["Si", -11.3, 6.27, -2.9], ["Si", -9.0, 9.84, -7.92], ["Ni", -10.38, 0.89, 0.56], ["Ni", -12.83, 11.55, -4.3], ["Ni", -11.47, 2.62, 4.16], ["Ni", -10.27, 11.57, -1.84], ["Ni", -14.12, 2.66, 1.64], ["Ni", -12.72, 11.53, -1.89], ["Ni", -11.68, 2.68, 1.76], ["Ni", -10.36, 11.56, -4.29], ["Ni", -4.24, -0.91, -3.04], ["Ni", -12.8, 0.87, 0.49], ["Ni", -1.82, 9.77, -7.83], ["Ni", -4.14, 2.63, -0.73], ["Ni", -10.14, 4.43, 5.5], ["Ni", -4.59, 2.66, -5.73], ["Ni", -2.88, 0.91, -1.95], ["Ni", -11.86, 6.2, 1.98], ["Ni", -10.43, 4.44, 3.03], ["Ni", -4.04, 2.66, -3.24], ["Ni", -13.0, 4.42, 0.34], ["Ni", -1.7, 2.64, -0.54], ["Ni", -4.27, 6.24, -7.87], ["Ni", -10.21, 7.99, -1.76], ["Ni", -14.11, 9.76, -5.54], ["Ni", -12.6, 8.03, -2.04], ["Ni", -11.69, 9.75, -5.4], ["Ni", -10.48, 8.03, -4.17], ["Ni", -13.94, 9.76, -3.11], ["Ni", -12.84, 7.99, -6.71], ["Ni", -11.53, 9.78, -0.66], ["Ni", -5.32, 0.83, -1.74], ["Ni", -9.32, 2.66, -5.47], ["Ni", -7.73, 0.91, -1.96], ["Ni", -6.95, 2.59, -5.22], ["Ni", -5.56, 0.88, -4.19], ["Ni", -8.99, 2.66, -3.08], ["Ni", -8.06, 0.9, -6.72], ["Ni", -6.61, 2.67, -0.57], ["Ni", -9.06, 13.27, -0.67], ["Ni", -15.14, 7.97, -9.12], ["Ni", -9.29, 2.73, 1.64], ["Ni", -7.83, 11.56, -1.92], ["Ni", -6.93, 2.7, 1.99], ["Ni", -5.57, 11.55, -4.27], ["Ni", -8.94, 2.66, 4.06], ["Ni", -7.91, 0.89, 0.58], ["Ni", -16.42, 9.76, -7.92], ["Ni", -8.04, 4.48, -4.3], ["Ni", -5.26, 4.47, -1.71], ["Ni", -9.31, 6.26, -5.53], ["Ni", -7.67, 4.43, -1.97], ["Ni", -6.86, 6.28, -5.35], ["Ni", -5.55, 4.42, -4.23], ["Ni", -9.0, 6.25, -3.07], ["Ni", -7.99, 4.42, -6.65], ["Ni", -6.6, 6.22, -0.6], ["Ni", -16.35, 2.66, -3.08], ["Ni", -15.08, 0.9, -1.89], ["Ni", -9.34, 6.17, 1.67], ["Ni", -17.51, 0.84, -2.01], ["Ni", -6.85, 6.22, 1.82], ["Ni", -15.33, 0.88, -4.29], ["Ni", -9.02, 6.23, 4.18], ["Ni", -8.08, 4.46, 0.43], ["Ni", -16.36, 2.66, -0.69], ["Ni", -5.55, 7.98, -6.67], ["Ni", -9.08, 9.81, -0.64], ["Ni", -6.65, 9.79, -3.02], ["Ni", -5.38, 8.0, -1.8], ["Ni", -9.28, 9.73, -5.56], ["Ni", -7.77, 8.0, -1.91], ["Ni", -6.82, 9.73, -5.42], ["Ni", -5.57, 8.0, -4.22], ["Ni", -9.1, 9.76, -3.06], ["Ni", -8.06, 7.99, -6.73], ["Ni", -6.65, 9.8, -0.59], ["Ni", -15.3, 4.48, -6.69], ["Ni", -14.9, 4.42, -1.66], ["Ni", -9.24, 9.82, 1.75], ["Ni", -17.4, 4.52, -2.0], ["Ni", -16.62, 6.23, -5.3], ["Ni", -15.34, 4.46, -4.21], ["Ni", -9.03, 2.67, -10.34], ["Ni", -7.94, 8.04, 0.59], ["Ni", -6.54, 2.67, -7.7], ["Ni", -6.71, 6.24, -10.27], ["Ni", -15.06, 7.98, -1.8], ["Ni", -9.28, 6.2, -12.74], ["Ni", -7.8, 4.37, -9.13], ["Ni", -16.52, 9.76, -5.5], ["Ni", -15.33, 8.0, -4.26], ["Ni", -9.16, 6.22, -10.25], ["Ni", -17.66, 7.98, -6.69], ["Ni", -6.72, 6.21, -7.86], ["Ni", -13.97, 9.77, -7.95], ["Ni", -12.89, 7.97, -11.55], ["Ni", -10.23, 7.98, -8.9], ["Ni", -4.44, 2.66, 1.65], ["Ni", -12.7, 7.97, -9.15], ["Ni", -11.76, -0.87, -5.39], ["Ni", -10.45, 7.97, -11.47], ["Ni", -13.91, -0.88, -3.18], ["Ni", -3.12, 0.86, 0.53], ["Ni", -11.5, 9.77, -7.87], ["Ni", -10.39, 8.04, 0.61], ["Ni", -1.76, 6.23, -2.99], ["Ni", -10.18, 0.92, -8.98], ["Ni", -4.39, 6.22, -5.47], ["Ni", -2.85, 4.39, -1.93], ["Ni", -1.94, 6.24, -5.39], ["Ni", -10.41, 7.97, 3.03], ["Ni", -4.21, 6.22, -3.02], ["Ni", -12.85, 8.0, 0.51], ["Ni", -11.56, 2.67, -7.86], ["Ni", -10.49, 0.91, -6.61], ["Ni", -10.18, 0.89, -1.79], ["Ni", -14.21, 2.64, -5.62], ["Ni", -12.59, 0.85, -2.07], ["Ni", -11.77, 2.66, -5.32], ["Ni", -10.52, 0.84, -4.19], ["Ni", -13.86, 2.67, -3.16], ["Ni", -12.93, 0.9, -6.79], ["Ni", -11.52, 2.66, -0.67], ["Ni", -13.98, 6.23, -7.94], ["Ni", -10.25, 4.41, -9.0], ["Ni", -4.41, 9.79, -5.56], ["Ni", -12.68, 4.5, -9.19], ["Ni", -1.97, 9.72, -5.34], ["Ni", -10.48, 4.46, -11.44], ["Ni", -4.19, 9.74, -3.11], ["Ni", -3.08, 7.98, -6.63], ["Ni", -11.5, 6.22, -7.81], ["Ni", -10.44, 4.42, -6.59], ["Ni", -10.03, 4.46, -1.57], ["Ni", -14.19, 6.27, -5.57], ["Ni", -12.46, 4.46, -2.14], ["Ni", -11.77, 6.23, -5.27], ["Ni", -10.52, 4.45, -4.11], ["Ni", -13.84, 6.22, -3.17], ["Ni", -12.83, 4.47, -6.7], ["Ni", -11.47, 6.22, -0.54], ["Ni", -15.26, 0.87, 0.51], ["Ni", -8.0, 7.97, -11.51], ["Ni", -6.67, -0.94, -3.06], ["Ni", -5.46, 7.98, -9.08], ["Ni", -9.3, -0.95, -5.57], ["Ni", -7.87, 8.0, -9.1], ["Ni", -6.85, -0.9, -5.44], ["Ni", -15.25, 11.53, -4.32], ["Ni", -9.13, -0.92, -3.05], ["Ni", -17.74, 0.89, 0.44], ["Ni", -6.64, 9.77, -7.85]]}, "notes_on_the_results": {"doubts": ["A cell changed its shape by 4%, which a film's surroundings might not allow."]}, "run_times": ["relaxations with the learned potential PET-MAD, and not DFT, 4 runs (192 atoms): 63 to 123 s each on 4 vCPUs (AMD EPYC).", "PBEsol test for moments, in VASP, 4 runs (192 atoms): 1,002 to 2,747 s each on 32 vCPUs (AMD EPYC, Intel Xeon).", "PBEsol relaxation, in VASP, 5 runs (192 atoms): 1,097 to 4,450 s each on 32 vCPUs (AMD EPYC).", "r²SCAN single point with optical matrix elements, in VASP, 6 runs (192 atoms): 2,034 to 14,095 s each on 32 vCPUs (AMD EPYC, Intel Xeon).", "PBEsol single point with optical matrix elements, in VASP, 6 runs (192 atoms): 1,201 to 9,020 s each on 32 vCPUs (AMD EPYC, Intel Xeon).", "LDA single point with optical matrix elements, in VASP, 6 runs (192 atoms): 1,294 to 12,096 s each on 32 vCPUs (AMD EPYC, Intel Xeon)."]}